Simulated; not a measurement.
{"formula": "Pt2GaSn", "space_group": "P-6m2", "property": "relaxed structure and formation energy", "method": {"name": "r²SCAN", "program": "our DFT code", "known_error": "On alloys and other crystals with few anions or none in our tests, it missed measured formation enthalpies by 0.05 eV per atom and volumes by 1.5% on average. Its competing phases and elements may have used any of our builds. Put on one zero, their energies agreed within 0.13 meV per atom in nine of ten, but about one magnetic run in fifty ended in another state."}, "notes": ["A learned potential took the relaxation's first steps, and DFT finished it. No distortion of lower symmetry was looked for, except any that an order of spins or orbitals brings, so the crystal may be unstable against one.", "The values with spin–orbit coupling rest on a further run, with no atom moved. All the others leave it out. In our tests on six compounds, our DFT code and VASP differed by 0.01 eV per atom on average in the coupling's effect on the formation energy.", "The hull is built from a list of measured and predicted phases of these elements, in the same method. Most of those were relaxed by a learned potential and then loosely by DFT, which in a few left the potential's cell as it was.", "In our tests the cohesive energies of 22 transition metals missed by 0.4 eV per atom on average, and a compound carries its elements' errors in proportion.", "The states at the Fermi level are averaged over about 0.1 eV.", "The formation energy is relative to fcc Pt, α-Ga and grey Sn.", "r²SCAN puts grey tin, the reference for Sn, about 0.1 eV per atom too far below white tin, the metal (against the real difference in Mehl et al., arXiv:2010.07168). So a metal's formation energy can be about 0.1 eV too high for each Sn atom, as our fit to measured intermetallics also finds, with a wide scatter. That changes its energy above the hull only where elemental Sn is a competing phase."], "caution": "Some of these results are doubtful; see the notes after them.", "values": {"formation_energy_eV_per_atom": -0.623, "energy_above_hull_meV_per_atom": 35, "cohesive_energy_eV_per_atom": 4.99, "band_gap_eV": 0.0, "states_at_fermi_level_per_eV_per_atom": 0.33, "unenhanced_sommerfeld_coefficient_mJ_per_K2_per_mol_of_atoms": 0.79, "density_g_per_cm3": 12.84, "volume_Å3_per_atom": 18.71, "magnetic_order": "none", "formation_energy_with_spin_orbit_eV_per_atom": -0.588, "band_gap_with_spin_orbit_eV": 0.0, "states_at_fermi_level_with_spin_orbit_per_eV_per_atom": 0.35, "dimensions_of_bonding": 3, "is_polar": false, "nearest_neighbours_Å": {"Pt–Ga": 2.65, "Pt–Pt": 2.65, "Pt–Sn": 2.69}, "neighbours": {"Pt": "2 Pt at 2.65 and 2.82 Å, 3 Ga at 2.65 Å and 3 Sn at 2.69 Å", "Ga": "6 Pt at 2.65 Å", "Sn": "6 Pt at 2.69 Å [distorted trigonal prism]"}, "shortest_distances_of_other_pairs_Å": {"Ga–Sn": 3.57, "Ga–Ga": 3.97, "Sn–Sn": 3.97}, "lowest_mixture_of_other_formulas": [{"formula": "PtGa", "space_group": "P6_3/mmc", "share_of_atoms": 0.5, "formation_energy_eV_per_atom": -0.708, "structure_is_from": "Alexandria"}, {"formula": "PtSn", "space_group": "P6_3/mmc", "share_of_atoms": 0.5, "formation_energy_eV_per_atom": -0.607, "structure_is_from": "the Materials Project"}], "energy_above_that_mixture_meV_per_atom": 35}, "structure": {"cell": {"a": 3.974, "c": 5.47}, "sites": [["Pt", "2g", 0, 0, 0.2418], ["Ga", "1c", "1/3", "2/3", 0], ["Sn", "1f", "2/3", "1/3", 0.5]], "relaxed_in": "r²SCAN", "before_relaxation": {"source": "a calculated one from the Open Quantum Materials Database", "space_group": "P-6m2", "cell": {"a": 4.018, "c": 5.506}, "sites": [["Pt", "2g", 0, 0, 0.242], ["Ga", "1c", "1/3", "2/3", 0], ["Sn", "1f", "2/3", "1/3", 0.5]]}}, "notes_on_the_results": {"notes": ["Another structure of this formula, one from Alexandria in space group P2_1/m, lies 26 meV per atom below the crystal. That structure has a formation energy of −0.648 eV per atom and 18.2 Å³ per atom, and is listed with 8 atoms in its primitive cell. On its own mesh of k-points, that structure's gap is zero in r²SCAN.", "No lower state came from starting with parallel spins."]}, "run_times": {"relaxation_and_ground_state": ["The learned potential PET-MAD, first guess at the structure, which DFT may not use (4 atoms): 14 s on 4 vCPUs (AMD EPYC).", "Our DFT code, r²SCAN single point, 4 runs (4 atoms): from 4 s (567 k-points, light settings) to 7 s (180 k-points, spin-polarised) on 4 vCPUs, summing to 23 s.", "Our DFT code, r²SCAN relaxation (4 atoms, 700 k-points, 4 steps): 8 s on 4 vCPUs (AMD EPYC).", "Our DFT code, r²SCAN relaxation (4 atoms, 3,468 k-points, 5 steps): 21 s on 16 vCPUs (Intel Xeon).", "Our DFT code, r²SCAN single point with band energies (4 atoms, 700 k-points, bands at 251 k-points): 18 s on 4 vCPUs (Intel Xeon).", "Our DFT code, r²SCAN single point with density of states (4 atoms, 2,475 k-points): 27 s on 4 vCPUs (Intel Xeon).", "Our DFT code, r²SCAN+SOC single point with density of states (4 atoms, 2,475 k-points): 12 s on 16 vCPUs (AMD EPYC).", "Together these used 15 vCPU-minutes."]}}